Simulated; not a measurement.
{"material": "Fm-3m VN(100) on P6/mmm LaGa₂(10-12)", "family": "joints between two conductors", "design": {"substrate": "LaGa2", "film": "VN", "fit": 1}, "method": "One abrupt interface between two stoichiometric slabs in vacuum, at 0 K, with the film strained to the substrate. Indices are on the axes of each space group's standard setting. Each crystal was relaxed beforehand in r²SCAN+rVV10 in VASP. The learned potential PET-MAD ranked its faces and endings, and with D3 chose the arrangement, and but for magnetic metals and some other magnets set the film's thinning and inner displacements and each slab's far face, which DFT holds as they are. r²SCAN+rVV10 in our DFT code (PAW, 480 eV, dipole correction) relaxed up to 6 Å on each side of the interface, and the same atoms of each slab alone, for up to three pairs of endings. The values are those of the pair with the highest work of separation less the cost of its two cuts, which is the potential's less what the bare slabs gain in DFT.", "check_against_measurements": {"summary": "The works were compared with published values for 30 pairs. The 6 pairs of solid elements, whose values rest on estimated surface energies, were 0.27 J/m² off (root mean square), but the 24 of a metal on a carbide, nitride or boride, mostly measured as liquid drops and then raised by 28% (the median by which the solid metals' calculated surface energies exceed their liquids' measured surface tensions), were 1.3 J/m² too high on average, and their differences hardly beat predicting none (1.15 against 1.26 J/m²). The work functions of 41 faces, nearly all of elements, were 0.31 eV off, and 0.11 eV too low on average. Works between other compounds, and the distance, are unchecked. About a fifth of the library was added after this comparison: most of its magnets, ordered alloys and semimetals, every crystal of over 24 atoms, and those with Pr, Nd or a noble gas.", "properties": {"work of separation": {"bar": "missed, with an error in a change of 1.18 J/m², against a bar of 0.45 and 1.44 for predicting no change", "least_change_taken_as_resolved": "1.45 J/m²"}, "contact potential": {"bar": "missed, with an error in a change of 0.41 eV, against a bar of 0.30 and 0.82 for predicting no change", "least_change_taken_as_resolved": "0.45 eV"}}}, "warnings": ["VN is taken to have no magnetic order, and so has no spin here, whether or not r²SCAN would give it a moment.", "Nothing tests how far the two crystals would react in time, or whether this interface could be grown. Other faces, endings or oxygen contents can give very different values."], "substrate": {"formula": "LaGa2", "space_group": "P6/mmm", "lattice_lengths_A": [4.283, 4.283, 4.457], "face": "(10-12)", "cells_in_the_ending": 1, "outer_planes_before_relaxing": "La, Ga at 0.6 Å, Ga at 1.3 Å, La at 1.9 Å", "on_the_relaxed_bare_face": "each element's outermost atom lies at a depth of 0.0 Å for La and 0.6 Å for Ga", "bare_work_function_eV": 2.64}, "film": {"formula": "VN", "space_group": "Fm-3m", "lattice_lengths_A": [4.099, 4.099, 4.099], "face": "(100)", "cells_in_the_ending": 1, "outer_planes_before_relaxing": "VN, VN at 2.0 Å", "on_the_relaxed_bare_face": "each element's outermost atom lies at a depth of 0.0 Å for N and 0.3 Å for V", "note": "The lattice lengths are the unstrained crystal's, and the bare levels the strained film's.", "bare_work_function_eV": 3.77}, "fit": "9 cells of VN(100) on 2 of LaGa₂(10-12), with [01-1] along [1-210], in 74.1 Å² and 150 atoms; the film is strained by −0.5% and −1.5% in the plane and +0.8% along its normal", "values": {"work_of_separation_J_per_m2": 1.46, "shortest_distance_across_A": 2.35, "contact_potential_eV": 1.13}, "standard_errors": {}, "definitions": {"work_of_separation_J_per_m2": "The energy to part the interface into two relaxed slabs, with the film still strained.", "shortest_distance_across_A": "The shortest distance between an atom of the substrate and one of the film.", "contact_potential_eV": "The film's work function less the substrate's, on the bare faces that join."}, "search": ["the learned potential PET-MAD, with D3's dispersion, relaxed 32 placings of 2 pairs of endings, and has a work of separation of 1.54 J/m² for this one", "LaGa₂ ends, before relaxing and in one cell of its face, in La, Ga at 0.6 Å, Ga at 1.3 Å, La at 1.9 Å", "VN ends, before relaxing and in one cell of its face, in VN, VN at 2.0 Å"], "other_endings": ["in the same DFT with LaGa₂ ending in Ga, Ga at 0.6 Å, La at 1.3 Å, Ga at 1.9 Å, which ranks 0.05 J/m² behind: contact potential −0.34 eV and work of separation 1.42 J/m², with a bare work function of 4.11 eV for LaGa₂ and N–Ga nearest across (its joined cell's furthest atom, of Ga, moved 0.55 Å)"], "bonding": "shortest distance across 2.35 Å (N–La, the film's atom first); contacts within 1.17 times their covalent radii and 0.7 Å of both atoms' shortest: N–La 5.4 per nm² at 2.35–3.09 Å, V–Ga 5.4 per nm² at 2.89–3.21 Å, V–La 4.0 per nm² at 2.91–3.85 Å", "structure": {"cell_A": [[8.566, 0.0, 0.0], [0.0, 8.654, 0.0], [0.0, 0.0, 38.4]], "symbols": "Ga Ga La Ga Ga La Ga Ga La Ga Ga La Ga Ga La Ga Ga La Ga Ga La Ga Ga La Ga Ga La Ga Ga La Ga Ga La Ga Ga La Ga Ga La Ga Ga La V N V N V N V N V N V N V N V N V N V N V N V N V N V N V N V N V N V N V N V N V N V N V N V N V N V N V N V N V N V N V N V N V N V N V N V N V N V N V N V N V N V N V N V N V N V N V N V N V N V N V N V N V N V N", "substrate_atoms": 42, "positions_from_the_learned_potential_A": [[2.14, 8.52, 7.06], [8.56, 1.04, 7.61], [4.28, 6.6, 7.78], [4.28, 3.38, 8.61], [2.14, 4.51, 9.21], [2.14, 1.42, 9.81], [2.14, 6.85, 10.1], [8.56, 7.81, 10.96], [4.29, 4.63, 11.66], [4.28, 1.32, 12.23], [2.14, 2.38, 12.87], [2.14, 7.77, 13.51], [2.14, 4.61, 14.08], [0.01, 5.47, 15.04], [4.29, 2.42, 15.34], [4.27, 7.79, 15.75], [2.14, 0.19, 16.52], [2.13, 5.69, 17.62], [2.16, 2.42, 17.87], [0.0, 3.6, 18.5], [8.51, 0.29, 18.68], [6.42, 8.52, 7.06], [4.28, 1.04, 7.61], [8.56, 6.6, 7.78], [8.56, 3.38, 8.61], [6.42, 4.51, 9.21], [6.43, 1.42, 9.81], [6.42, 6.85, 10.1], [4.28, 7.81, 10.96], [0.0, 4.63, 11.66], [8.57, 1.32, 12.23], [6.42, 2.38, 12.87], [6.42, 7.77, 13.51], [6.43, 4.61, 14.09], [4.27, 5.47, 15.04], [0.0, 2.41, 15.36], [8.56, 7.8, 15.79], [6.42, 0.23, 16.46], [6.45, 5.7, 17.45], [6.41, 2.4, 17.94], [4.29, 3.6, 18.6], [4.31, 0.25, 18.63], [1.96, 6.05, 31.08], [3.39, 7.49, 31.34], [0.53, 7.48, 29.27], [1.96, 6.04, 29.15], [1.96, 6.05, 27.11], [0.53, 7.49, 27.11], [0.57, 7.76, 25.18], [1.92, 6.22, 24.99], [1.91, 6.21, 22.85], [0.51, 7.72, 23.05], [0.63, 7.57, 21.13], [1.96, 6.2, 20.65], [4.82, 6.05, 31.08], [6.25, 7.49, 31.34], [3.39, 7.48, 29.27], [4.82, 6.04, 29.15], [4.82, 6.05, 27.11], [3.39, 7.49, 27.11], [3.29, 7.7, 25.17], [4.79, 6.26, 25.0], [4.79, 6.23, 22.85], [3.37, 7.69, 23.05], [3.26, 7.59, 21.12], [4.81, 6.32, 20.71], [7.67, 6.05, 31.08], [0.54, 7.49, 31.34], [6.25, 7.48, 29.27], [7.68, 6.04, 29.15], [7.67, 6.05, 27.11], [6.24, 7.49, 27.11], [6.25, 7.67, 25.17], [7.7, 6.26, 25.01], [7.71, 6.22, 22.85], [6.25, 7.65, 23.06], [6.25, 7.57, 21.09], [7.67, 6.29, 20.71], [1.96, 3.16, 31.08], [3.39, 4.61, 31.34], [0.53, 4.6, 29.27], [1.96, 3.16, 29.15], [1.96, 3.16, 27.11], [0.53, 4.6, 27.11], [0.48, 4.79, 25.16], [1.97, 3.37, 25.04], [1.96, 3.26, 22.93], [0.52, 4.75, 23.0], [0.46, 4.88, 20.96], [1.96, 3.46, 20.94], [4.82, 3.16, 31.08], [6.25, 4.61, 31.34], [3.39, 4.6, 29.27], [4.82, 3.16, 29.15], [4.82, 3.16, 27.11], [3.39, 4.6, 27.11], [3.37, 4.88, 25.17], [4.81, 3.42, 25.03], [4.84, 3.36, 22.88], [3.37, 4.78, 23.01], [3.47, 4.9, 21.0], [4.8, 3.39, 20.88], [7.67, 3.16, 31.08], [0.54, 4.61, 31.34], [6.25, 4.6, 29.27], [7.68, 3.16, 29.15], [7.67, 3.16, 27.11], [6.24, 4.6, 27.11], [6.25, 4.91, 25.19], [7.62, 3.36, 25.04], [7.6, 3.3, 22.9], [6.24, 4.81, 23.03], [6.21, 4.87, 21.07], [7.66, 3.4, 20.91], [1.96, 0.28, 31.08], [3.39, 1.72, 31.34], [0.53, 1.71, 29.27], [1.96, 0.27, 29.15], [1.96, 0.28, 27.11], [0.53, 1.72, 27.11], [0.51, 2.01, 25.18], [1.96, 0.52, 25.03], [1.95, 0.53, 22.87], [0.48, 1.89, 23.08], [0.63, 2.05, 21.1], [1.94, 0.47, 20.78], [4.82, 0.28, 31.08], [6.25, 1.72, 31.34], [3.39, 1.71, 29.27], [4.82, 0.27, 29.15], [4.82, 0.28, 27.11], [3.39, 1.72, 27.11], [3.45, 1.96, 25.17], [4.8, 0.43, 25.05], [4.88, 0.44, 22.88], [3.43, 1.89, 23.06], [3.24, 2.02, 21.08], [4.8, 0.48, 20.96], [7.67, 0.28, 31.08], [0.54, 1.72, 31.34], [6.25, 1.71, 29.27], [7.68, 0.27, 29.15], [7.67, 0.28, 27.11], [6.24, 1.72, 27.11], [6.13, 1.94, 25.19], [7.65, 0.48, 25.06], [7.57, 0.5, 22.89], [6.2, 1.9, 23.06], [6.27, 2.0, 21.03], [7.68, 0.48, 20.96]], "relaxed_positions_A": [[2.14, 8.52, 7.06], [8.56, 1.04, 7.61], [4.28, 6.6, 7.78], [4.28, 3.38, 8.61], [2.14, 4.51, 9.21], [2.14, 1.42, 9.81], [2.14, 6.85, 10.1], [8.56, 7.81, 10.96], [4.29, 4.63, 11.66], [4.28, 1.32, 12.23], [2.14, 2.38, 12.87], [2.14, 7.77, 13.51], [2.14, 4.51, 14.17], [0.01, 5.48, 14.93], [4.3, 2.3, 15.42], [4.26, 7.66, 15.96], [2.14, 0.09, 16.66], [2.1, 5.56, 17.73], [2.16, 2.24, 17.97], [0.03, 3.41, 18.63], [8.42, 0.1, 18.92], [6.42, 8.52, 7.06], [4.28, 1.04, 7.61], [8.56, 6.6, 7.78], [8.56, 3.38, 8.61], [6.42, 4.51, 9.21], [6.43, 1.42, 9.81], [6.42, 6.85, 10.1], [4.28, 7.81, 10.96], [0.0, 4.63, 11.66], [8.57, 1.32, 12.23], [6.42, 2.38, 12.87], [6.42, 7.77, 13.51], [6.43, 4.52, 14.17], [4.28, 5.48, 14.93], [-0.01, 2.31, 15.45], [8.58, 7.65, 16.01], [6.41, 0.15, 16.52], [6.46, 5.55, 17.52], [6.4, 2.29, 18.04], [4.25, 3.45, 18.67], [4.4, 0.05, 18.89], [1.98, 6.12, 31.31], [3.41, 7.57, 31.57], [0.55, 7.56, 29.51], [1.98, 6.12, 29.38], [1.98, 6.12, 27.34], [0.55, 7.56, 27.34], [0.56, 7.55, 25.36], [1.98, 6.12, 25.23], [1.98, 6.1, 23.08], [0.54, 7.57, 23.27], [0.71, 7.41, 21.36], [2.0, 6.04, 20.78], [4.84, 6.12, 31.31], [6.27, 7.57, 31.57], [3.41, 7.56, 29.51], [4.84, 6.12, 29.38], [4.84, 6.12, 27.34], [3.41, 7.56, 27.34], [3.4, 7.55, 25.35], [4.84, 6.11, 25.24], [4.82, 6.13, 23.06], [3.42, 7.57, 23.26], [3.26, 7.43, 21.34], [4.84, 6.21, 20.86], [7.69, 6.12, 31.31], [0.56, 7.57, 31.57], [6.26, 7.56, 29.51], [7.69, 6.12, 29.38], [7.69, 6.12, 27.34], [6.26, 7.56, 27.34], [6.26, 7.54, 25.36], [7.69, 6.11, 25.24], [7.71, 6.12, 23.07], [6.26, 7.55, 23.22], [6.3, 7.41, 21.26], [7.71, 6.16, 20.87], [1.98, 3.24, 31.31], [3.41, 4.68, 31.57], [0.55, 4.67, 29.51], [1.98, 3.23, 29.38], [1.98, 3.24, 27.34], [0.55, 4.68, 27.34], [0.56, 4.69, 25.37], [1.98, 3.25, 25.27], [1.98, 3.22, 23.12], [0.56, 4.68, 23.21], [0.49, 4.7, 21.17], [2.0, 3.36, 21.11], [4.84, 3.24, 31.31], [6.27, 4.68, 31.57], [3.41, 4.67, 29.51], [4.84, 3.23, 29.38], [4.84, 3.24, 27.34], [3.41, 4.68, 27.34], [3.41, 4.68, 25.36], [4.84, 3.24, 25.26], [4.82, 3.23, 23.13], [3.4, 4.68, 23.2], [3.52, 4.74, 21.18], [4.83, 3.25, 21.07], [7.69, 3.24, 31.31], [0.56, 4.68, 31.57], [6.26, 4.67, 29.51], [7.69, 3.23, 29.38], [7.69, 3.24, 27.34], [6.26, 4.68, 27.34], [6.26, 4.67, 25.35], [7.69, 3.24, 25.28], [7.72, 3.23, 23.16], [6.26, 4.68, 23.21], [6.25, 4.75, 21.28], [7.69, 3.26, 21.11], [1.98, 0.35, 31.31], [3.41, 1.8, 31.57], [0.55, 1.79, 29.51], [1.98, 0.35, 29.38], [1.98, 0.35, 27.34], [0.55, 1.79, 27.34], [0.54, 1.81, 25.34], [1.98, 0.36, 25.27], [1.98, 0.36, 23.16], [0.54, 1.78, 23.25], [0.71, 1.88, 21.3], [1.96, 0.29, 21.01], [4.84, 0.35, 31.31], [6.27, 1.8, 31.57], [3.41, 1.79, 29.51], [4.84, 0.35, 29.38], [4.84, 0.35, 27.34], [3.41, 1.79, 27.34], [3.42, 1.8, 25.35], [4.84, 0.34, 25.28], [4.87, 0.36, 23.12], [3.42, 1.78, 23.24], [3.21, 1.85, 21.27], [4.82, 0.35, 21.19], [7.69, 0.35, 31.31], [0.56, 1.8, 31.57], [6.26, 1.79, 29.51], [7.69, 0.35, 29.38], [7.69, 0.35, 27.34], [6.26, 1.79, 27.34], [6.26, 1.78, 25.37], [7.69, 0.35, 25.29], [7.65, 0.34, 23.13], [6.27, 1.81, 23.23], [6.27, 1.97, 21.23], [7.71, 0.34, 21.19]], "largest_force_eV_per_A": 0.075}, "run_times": ["structure search with the learned potential PET-MAD and D3 (150 atoms): 360 s on 16 vCPUs (AMD EPYC).", "r²SCAN+rVV10 relaxation of a slab in our DFT code, 5 runs (42 to 150 atoms): 49 to 1,839 s each on 16 vCPUs (AMD EPYC, Intel Xeon).", "r²SCAN+rVV10 single point of a slab in our DFT code, 5 runs (42 to 150 atoms): 51 to 362 s each on 16 vCPUs (AMD EPYC, Intel Xeon)."]}